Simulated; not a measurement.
{"formula": "HfTaNi4", "space_group": "Imma", "property": "relaxed structure and formation energy", "method": {"name": "r²SCAN", "program": "dft", "known_error": "On alloys and other crystals with few anions or none in our tests, it missed measured formation enthalpies by 0.05 eV per atom and volumes by 1.5% on average. Its competing phases and elements may have used any of our builds. Put on one zero, their energies agreed within 0.13 meV per atom in nine of ten, but about one magnetic run in fifty ended in another state."}, "notes": ["A learned potential took the relaxation's first steps, and DFT finished it. No distortion of lower symmetry was looked for, except any that an order of spins or orbitals brings, so the crystal may be unstable against one.", "The values with spin–orbit coupling rest on a further run, with no atom moved. All the others leave it out.", "The hull is built from a list of measured and predicted phases of these elements, in the same method. Most of those were relaxed by a learned potential and then loosely by DFT, which in a few left the potential's cell as it was.", "In our tests the cohesive energies of 22 transition metals missed by 0.4 eV per atom on average, and a compound carries its elements' errors in proportion.", "The states at the Fermi level are averaged over about 0.1 eV.", "A label such as Ni1 counts that element's sites, in the structure's order.", "The formation energy is relative to hcp Hf, bcc Ta and ferromagnetic fcc Ni.", "Our list of phases has no other structure of this formula, so none was compared."], "values": {"formation_energy_eV_per_atom": -0.365, "energy_above_hull_meV_per_atom": 65, "cohesive_energy_eV_per_atom": 5.85, "band_gap_eV": 0.0, "states_at_fermi_level_per_eV_per_atom": 0.41, "unenhanced_sommerfeld_coefficient_mJ_per_K2_per_mol_of_atoms": 0.97, "density_g_per_cm3": 12.28, "volume_Å3_per_atom": 13.39, "magnetic_order": "none", "formation_energy_with_spin_orbit_eV_per_atom": -0.374, "band_gap_with_spin_orbit_eV": 0.0, "states_at_fermi_level_with_spin_orbit_per_eV_per_atom": 0.38, "dimensions_of_bonding": 3, "is_polar": false, "nearest_neighbours_Å": {"Ni–Ni": 2.5, "Ta–Ni": 2.54, "Hf–Ni": 2.61}, "neighbours": {"Hf": "10 Ni (4 at 2.61, 4 at 2.67 and 2 at 2.68 Å), 2 Ta at 3.17 Å and 2 Hf at 3.19 Å", "Ta": "10 Ni at 2.54 to 2.63 Å, 2 Hf at 3.17 Å and 2 Ta at 3.19 Å", "Ni1": "5 Ni at 2.50 to 2.67 Å, 2 Ta at 2.56 and 2.63 Å and 3 Hf (2 at 2.61 and 1 at 2.68 Å)", "Ni2": "3 Ta (1 at 2.54 and 2 at 2.59 Å), 5 Ni (2 at 2.60, 2 at 2.62 and 1 at 2.78 Å) and 2 Hf at 2.67 Å"}, "lowest_mixture_of_other_formulas": [{"formula": "HfNi3", "space_group": "P6_3/mmc", "share_of_atoms": 0.667, "formation_energy_eV_per_atom": -0.501}, {"formula": "Ta2Ni", "space_group": "I4/mcm", "share_of_atoms": 0.2, "formation_energy_eV_per_atom": -0.253, "structure_is_from": "the Materials Project"}, {"formula": "TaNi3", "space_group": "I4/mmm", "share_of_atoms": 0.133, "formation_energy_eV_per_atom": -0.341, "structure_is_from": "the Materials Project"}], "energy_above_that_mixture_meV_per_atom": 65}, "structure": {"cell": {"a": 4.489, "b": 7.938, "c": 9.02}, "sites": [["Hf", "4e", 0, 0.25, 0.1246], ["Ta", "4e", 0, 0.25, 0.6242], ["Ni", "8h", 0, 0.0817, 0.3818], ["Ni", "8h", 0, 0.0864, 0.8658]], "relaxed_in": "r²SCAN", "before_relaxation": {"source": "a calculated one from the Alexandria database", "space_group": "Imma", "cell": {"a": 4.531, "b": 8, "c": 9.108}, "sites": [["Hf", "4e", 0, 0.25, 0.1245], ["Ta", "4e", 0, 0.25, 0.6243], ["Ni", "8h", 0, 0.0824, 0.3813], ["Ni", "8h", 0, 0.0864, 0.8667]]}}, "notes_on_the_results": {"notes": ["No lower state came from starting with parallel spins."]}, "run_times": {"relaxation_and_ground_state": ["The learned potential PET-OMat, first guess at the structure, which DFT may not use (12 atoms): 8 s on 4 vCPUs (AMD EPYC).", "r²SCAN single point, 5 runs (12 atoms): from 13 s (72 k-points, spin-polarised) to 61 s (540 k-points) on 4 vCPUs, summing to 3.4 min.", "r²SCAN relaxation, 2 runs (12 atoms): 10 s (288 k-points, 4 steps) and 15 s (540 k-points, 5 steps) on 16 vCPUs (AMD EPYC).", "r²SCAN single point with band energies (12 atoms, 288 k-points, bands at 231 k-points): 12 s on 16 vCPUs (AMD EPYC).", "r²SCAN single point with density of states (12 atoms, 144 k-points, 1,152-point k-mesh for the density of states): 10 s on 16 vCPUs (AMD EPYC).", "r²SCAN+SOC single point with density of states (12 atoms, 144 k-points, 1,152-point k-mesh for the density of states): 35 s on 16 vCPUs (AMD EPYC).", "Together these used 36 vCPU-minutes."]}}